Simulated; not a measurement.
{"formula": "CaAg2InF8", "space_group": "P2/m", "property": "electric field gradients and quadrupole couplings", "method": {"name": "r²SCAN", "program": "dft", "known_error": "In our tests on 74 crystals, none a known magnet or with a U, 83 quadrupole couplings lay typically 10% from the measured ones, but small ones can be far off, and in four salts with nearly degenerate d orbitals Fe's Mössbauer splittings were mostly 1.6 to 3 times too large."}, "notes": ["The gradients are for atoms at rest. Vzz is the tensor's principal value of largest size. A coupling is the size of eQVzz/h, for the isotope's tabulated quadrupole moment Q (Stone, IAEA, INDC(NDS)-0833, 2021). A site's number counts its element's sites in the structure's order.", "Spin–orbit coupling is left out, which can move the gradients at and beside In. In our tests it moved some heavy elements' by next to nothing, and Bi's in Bi₂Se₃ by over half.", "The gradients are those of the magnetic state, whose order, uneven filling of the orbitals or slight distortion can give a site a gradient or an asymmetry that the structure's symmetry forbids. Where it makes a site's atoms differ, the largest is given. An NQR line leaves out the hyperfine field of that order, which would split it.", "The remaining notes are on the crystal's structure and ground state.", "Without a U, r²SCAN can turn an insulating oxide or halide with moments into a metal.", "r²SCAN can give a metal moments that are too large, or that the real one lacks, and can choose the wrong order."], "caution": "Some of these results are doubtful; see the notes after them.", "values": {"sites": {"Ag": {"Vzz_1e21_V_per_m2": 10.5, "asymmetry": 0.76}, "Ca": {"Vzz_1e21_V_per_m2": -0.96, "asymmetry": 0.95, "isotope": "43Ca", "quadrupole_coupling_size_MHz": 0.951, "highest_NQR_line_MHz": 0.184}, "In": {"Vzz_1e21_V_per_m2": 9.14, "asymmetry": 0.96, "Vzz_axis": "along b", "isotope": "115In", "quadrupole_coupling_size_MHz": 171, "highest_NQR_line_MHz": 26.2}, "F1": {"Vzz_1e21_V_per_m2": -4.15, "asymmetry": 0.11}, "F2": {"Vzz_1e21_V_per_m2": 6.54, "asymmetry": 0.05}, "F3": {"Vzz_1e21_V_per_m2": 6.28, "asymmetry": 0.08}, "F4": {"Vzz_1e21_V_per_m2": 6.43, "asymmetry": 0.1}}}, "structure": {"cell": {"a": 5.508, "b": 3.916, "c": 7.415, "beta": 92.96}, "sites": [["Ag", "2m", 0.4986, 0, 0.7496], ["Ca", "1b", 0, 0.5, 0], ["In", "1f", 0, 0.5, 0.5], ["F", "2m", 0.2227, 0, 0.5126], ["F", "2m", 0.2465, 0, 0.0111], ["F", "2n", 0.2255, 0.5, 0.7415], ["F", "2n", 0.2329, 0.5, 0.28]], "relaxed_in": "r²SCAN", "starting_structure": "a calculated one from the Alexandria database"}, "ground_state": {"method": "r²SCAN", "program": "dft", "energy_above_hull_meV_per_atom": 42, "magnetic_order": "ferromagnetic", "kind_of_order_is_decided_in_this_method": false}, "notes_on_the_results": {"notes": ["By Löwdin's projections, In's p orbital along the axis of Vzz holds 0.33 electrons, and the two across it 0.34 each on average. These counts move charge from anions to cations, so they compare only between sites with like neighbours, and to about 0.03 electron. In our tests an imbalance of under 0.2 electron followed the gradient poorly.", "At Ag, Ca, F1, F2, F3 and F4, a coarser mesh of k-points may change the gradient by up to a quarter, or by 0.04 × 10²¹ V/m² where it is small.", "Where the asymmetry is near 1, Vzz's sign and axis say little.", "The remaining notes are on the crystal's structure and ground state.", "The crystal's relaxation began in space group P-1 with 12 atoms in the primitive cell, and ended within 0.03 Å of the higher symmetry of space group P2/m.", "The magnetic order is undecided, since the lowest states are too close to rank with confidence.", "The ground state's Fermi level lies about 0.2 eV below a gap of about 2.3 eV, with 1 hole between them for every 12 atoms."]}, "run_times": {"this_property": ["r²SCAN single point with electric field gradients, 2 runs (12 atoms, spin-polarised): 68 s (540 k-points) and 1.8 min (1,120 k-points) on 16 vCPUs (AMD EPYC).", "r²SCAN single point (12 atoms, 640 k-points, spin-polarised): 1.7 min on 16 vCPUs (AMD EPYC).", "Together these used 75 vCPU-minutes."]}}